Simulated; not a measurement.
{"formula": "Li5Cu3O6", "space_group": "P1", "property": "effective masses", "method": {"name": "r²SCAN without spin–orbit coupling or phonons, as the bare bands' conductivity masses, averaged over each edge's carriers at 300 K", "program": "The DFT code and BoltzTraP2 26.3.1", "known_error": "We have no test on magnets or on bands as narrow as its holes', whose masses depend strongly on the functional, and whose real carriers often hop as small polarons."}, "notes": ["A carrier's mass is the harmonic mean over directions.", "The distance to the next band is the least at one k-point, among the states within 0.1 eV of the edge.", "The moments are held in their order, which a real crystal may have lost at 300 K. Another order, even of nearly the same energy, can halve or double a heavy mass.", "The remaining notes are on the crystal's structure and ground state.", "r²SCAN can choose the wrong magnetic order, or give one to a crystal that really has none."], "caution": "Some of these results are doubtful; see the notes after them.", "values": {"electron_mass_mₑ": 1.7, "electron_masses_by_direction_mₑ": {"at 8° from [1−11]": 0.65, "at 19° from [1−1−1]": 5.1, "at 20° from [11−1]": 13}, "electron_density_of_states_mass_mₑ": 2.9, "effective_density_of_conduction_states_at_300_K_per_cm3": 1.2e+20, "distance_to_the_next_conduction_band_of_its_spin_eV": 0.32, "hole_mass_mₑ": 11, "hole_masses_by_direction_mₑ": {"at 3° from [1−11]": 5.1, "at 23° from [10−1]": 25, "at 18° from b": 30}, "hole_density_of_states_mass_mₑ": 12, "effective_density_of_valence_states_at_300_K_per_cm3": 1.1e+21, "distance_to_the_next_valence_band_of_its_spin_eV": 0.15}, "structure": {"cell": {"a": 4.703, "b": 5.221, "c": 6.49, "alpha": 66.99, "beta": 79.66, "gamma": 83.37}, "sites": [["Li", "1a", 0, 0, 0], ["Li", "1a", 0.135, 0.4532, 0.6877], ["Li", "1a", 0.4536, 0.0607, 0.0826], ["Li", "1a", 0.6328, 0.3314, 0.6754], ["Li", "1a", 0.7885, 0.755, 0.3844], ["Cu", "1a", 0.2133, 0.0406, 0.535], ["Cu", "1a", 0.5641, 0.7219, 0.8588], ["Cu", "1a", 0.8853, 0.3804, 0.1964], ["O", "1a", 0.0783, 0.038, 0.271], ["O", "1a", 0.3415, 0.0754, 0.7926], ["O", "1a", 0.4416, 0.6996, 0.6055], ["O", "1a", 0.7165, 0.7359, 0.1075], ["O", "1a", 0.7765, 0.3573, 0.9416], ["O", "1a", 0.9698, 0.3805, 0.4627]], "relaxed_in": "r²SCAN", "starting_structure": "a calculated one from the Materials Project"}, "ground_state": {"method": "r²SCAN", "program": "dft", "energy_above_hull_meV_per_atom": 19, "magnetic_order": "antiferromagnetic"}, "notes_on_the_results": {"notes": ["The gap of these bands, 0.39 eV, is well under HSE06's, 1.81, but HSE06 can overstate the gaps of such compounds, so either may be the nearer.", "The real crystal may be a metal, without these band edges.", "The magnetic cell is twice as large as the crystal's primitive cell. That folds the bands, so the next band can be the same one, brought from another wavevector.", "The remaining notes are on the crystal's structure and ground state.", "Without a U, the gap in r²SCAN of a compound with moments on an open d shell can be several times too narrow."]}, "run_times": {"this_property": ["r²SCAN single point with band energies, 6 runs (28 atoms, 360 k-points, spin-polarised): from 63 s (bands at 110 k-points) to 6.5 min (bands at 320 k-points) on 16 vCPUs, summing to 20 min.", "BoltzTraP2, band interpolation and Boltzmann transport (28 atoms, 8 bands, 638 irreducible k-points): 10 s on 4 vCPUs (AMD EPYC).", "Together these used 5.2 vCPU-hours."]}}